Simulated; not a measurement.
{"material": "amorphous Si₆₆Al₁₂P₁₂Y₁₀ oxide", "nominal_atomic_percent": {"Al": 4.07, "O": 66.1, "P": 4.07, "Si": 22.37, "Y": 3.39}, "how_its_cells_were_made": "The learned potential PET-MAD-S 1.6 cooled 6 melts of about 102 atoms (starting temperature 4100 to 4400 K) at 89 to 97 K/ps, with its pressure corrected to DFT's, to 45% of their starting temperature, and then to 300 K in a few ps. VASP, in r²SCAN+rVV10 without spin, then relaxed each glass's atoms and volume at 0 K. Springs kept the hot anions from pairing. So fast a quench leaves more disorder than a real glass has, and the composition may really crystallise or unmix.", "cell": "Number 2 of 6. One cell's values scatter about the glass's.", "atoms_in_the_cell": {"Al": 5, "O": 68, "P": 4, "Si": 23, "Y": 3}, "structure": {"method": "A learned potential's quench, last relaxed in r²SCAN+rVV10 by our DFT code.", "cubic_cell_side_angstrom": 11.458, "positions_angstrom": {"Al": [[6.07, 9.75, 2.47], [10.6, 3.26, 0.79], [6.13, 3.4, 1.58], [8.18, 9.66, 8.34], [1.98, 2.18, 4.87]], "O": [[7.12, 7.14, 11.34], [0.17, 9.57, 10.91], [7.92, 7.98, 8.19], [4.91, 10.34, 1.25], [9.18, 1.76, 4.18], [1.24, 9.33, 2.96], [4.82, 6.08, 10.31], [9.49, 1.11, 8.86], [4.39, 2.99, 1.78], [11.32, 4.71, 1.5], [9.22, 6.09, 1.26], [7.58, 9.43, 1.64], [2.39, 3.66, 5.72], [4.6, 11.38, 10.3], [6.13, 1.57, 5.2], [8.87, 0.35, 2.06], [2.91, 4.76, 0.15], [10.21, 6.59, 7.55], [7.31, 5.7, 5.01], [6.58, 4.31, 3.07], [0.53, 11.41, 1.62], [11.13, 11.26, 4.14], [2.72, 9.85, 11.12], [1.63, 7.79, 0.68], [6.93, 1.89, 2.7], [5.36, 4.11, 5.23], [6.1, 1.59, 9.17], [2.84, 7.22, 2.88], [1.17, 0.65, 10.52], [2.66, 5.08, 8.99], [10.36, 1.16, 6.36], [4.62, 3.46, 10.0], [9.4, 3.58, 8.14], [0.78, 2.44, 0.93], [10.17, 9.62, 2.36], [2.55, 1.24, 8.39], [6.31, 4.78, 0.57], [7.08, 3.76, 9.58], [2.29, 6.17, 6.11], [6.35, 2.31, 0.08], [9.43, 10.58, 0.05], [9.11, 6.21, 9.94], [4.98, 6.04, 3.87], [4.59, 0.76, 3.21], [6.79, 10.49, 8.96], [0.29, 2.29, 4.53], [7.88, 5.51, 7.71], [5.17, 8.58, 3.34], [0.28, 2.45, 8.78], [2.81, 0.94, 5.77], [0.23, 4.9, 6.11], [1.55, 5.07, 3.9], [10.03, 3.1, 10.65], [7.11, 3.16, 6.96], [9.67, 8.16, 0.01], [1.59, 7.91, 9.44], [4.92, 6.92, 1.34], [2.43, 2.2, 3.13], [9.22, 2.93, 1.78], [4.52, 2.49, 7.08], [0.08, 7.05, 2.54], [4.66, 11.44, 7.65], [9.09, 10.54, 7.16], [0.2, 11.33, 8.18], [3.0, 0.73, 0.97], [9.7, 9.48, 9.33], [9.9, 5.45, 3.74], [6.69, 10.87, 3.68]], "P": [[1.63, 4.98, 5.41], [10.12, 9.44, 10.75], [6.15, 5.1, 4.28], [5.99, 2.79, 10.15]], "Si": [[7.82, 3.96, 8.14], [1.07, 1.03, 8.93], [5.79, 6.22, 0.16], [5.56, 0.02, 9.0], [8.7, 6.83, 11.39], [10.61, 1.22, 4.78], [10.12, 0.2, 7.63], [10.46, 5.86, 2.32], [10.16, 2.56, 9.17], [6.11, 0.86, 3.77], [3.91, 10.79, 0.15], [3.66, 4.91, 10.21], [3.68, 1.67, 2.3], [4.48, 7.25, 2.86], [3.6, 1.13, 7.16], [1.6, 8.69, 10.81], [8.9, 10.29, 1.61], [8.83, 6.7, 8.4], [1.46, 7.85, 2.29], [0.04, 10.41, 2.82], [8.6, 1.79, 2.67], [5.76, 2.83, 6.14], [1.27, 0.94, 0.62]], "Y": [[9.54, 5.3, 5.76], [1.22, 6.29, 8.03], [2.02, 4.22, 1.95]]}}, "density": {"method": "The volume that VASP's r²SCAN+rVV10 gave after the learned potential's quench.", "known_error": "It was 4% from the measured density (root mean square) in 45 oxide glasses and dense films.", "g_per_cm3": 2.49}, "thermal_conductivity": {"method": "Calculated by the harmonic theory of Allen and Feldman, in r²SCAN+rVV10 without spin, by our plane-wave PAW DFT code. That relaxed the cell's atoms again at its volume, to 0.003 eV/Å, and found its force constants by perturbation theory, at 500 eV and Γ. They were interpolated to 4×4×4 wavevectors, with the long-ranged forces of the Born charges. A mode's diffusivity sums its couplings to the others by the heat flux, and we gave that sum's delta function a Gaussian's standard deviation of 1.4 meV, which is four spacings of the lower half of the modes. The modes have Bose–Einstein statistics, and the structure is frozen at every temperature. Anharmonicity, the long free paths of sound waves, any electrons' heat and a film's interfaces are left out.", "known_error": "It usually reads low, and it failed its check on films. For about 55 bulk oxide glasses at room temperature, it gave a median 0.8 of the measured value, and 0.65 to 1.1 for eight in ten. About a quarter of those were measured as diffusivities, which we multiplied by our own heat capacities. For 19 oxide and nitride films the median was 0.8 too, but that range was 0.5 to 1.6, and it predicted the changes between one laboratory's films no better than assuming none. In–Zn and In–Ga–Zn oxides read 0.45 to 0.75, and no oxide of Hf or Zr could be checked. Other temperatures are nearly unchecked, and the cold values can be much lower still, as Si₃N₄'s was at 100 K.", "at_300_k_w_per_m_k": 0.848, "along_x_y_and_z_at_300_k_w_per_m_k": [0.921, 0.735, 0.89], "by_temperature_w_per_m_k": {"100 K": 0.431, "150 K": 0.593, "200 K": 0.705, "250 K": 0.786, "300 K": 0.848, "400 K": 0.935, "500 K": 0.991, "600 K": 1.03}}, "dielectric_response": {"method": "Perturbation theory in r²SCAN+rVV10 by our DFT code, on a shifted 2×2×2 mesh, with the ions' part from the harmonic modes at Γ. One soft mode can dominate that part in a cell.", "known_error": "These weren't themselves checked against measurements. In 356 oxide cells both constants were a median 2% above those of a method in VASP, whose static constant erred by about 25% against measured oxides. That one was 1.6 to 1.8 times too high for five of nine films with much La or Zr, and only 0.4 to 0.6 of the four highest measured constants, those of Nb₂O₅, SrTa₂O₆, LaLuO₃ and a bismuth borate.", "electronic_dielectric_constant": 2.3, "static_dielectric_constant": 5.0, "mean_born_charges_e": {"Al": 2.74, "O": -1.66, "P": 3.53, "Si": 3.23, "Y": 3.59}}, "run_times": ["r²SCAN+rVV10 relaxation, perturbation theory with a field and Allen–Feldman sums in our DFT code (103 atoms): 426 s on 16 vCPUs (AMD EPYC)."]}